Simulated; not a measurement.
{"formula": "HfO2", "space_group": "Pca2_1", "property": "point defect", "of": {"defect": "N on O's site", "site": ["O", "4a", 0.133, 0.43, 0.3602]}, "method": {"name": "HSE06 supercell at one k-point, with the atoms relaxed from where r²SCAN left them after a search in PBEsol, and corrected for its size, with r²SCAN's changes of energy in a larger supercell of 192 atoms", "program": "VASP 6.6.1, with our DFT code for the band gap and the permittivities, and pydefect 0.10.1 for the correction", "known_error": "Only two deep acceptors' levels were checked, which were 0.06 and 0.13 eV deeper than measured; those tests had no larger supercell and no relaxation in the hybrid."}, "notes": ["VASP then relaxed the perfect cell and five of the defect's structures in HSE06, on the same lattice. The perfect cell's atoms moved by up to 0.01 Å, which gained 0.02 eV, and the defect's structures were given the same moves beforehand. The valence-band top is the perfect cell's highest level, moved by r²SCAN's step from its k-point to the true top, and the gap of 6.1 eV is HSE06's by our DFT code. These values leave out spin–orbit coupling, which narrows the ground state's gap by 0.05 eV.", "The remaining notes are on the crystal's structure and ground state.", "The gap in r²SCAN is typically 20 to 30% too narrow, by our tests."], "caution": "Some of these results are doubtful; see the notes after them.", "values": {"host_band_gap_eV": 6.08, "stable_charges": [3, 2, 1, 0, -1], "further_charges_may_be_stable": true, "transition_levels": [{"charges": "+3/+2", "above_valence_band_eV": 1.55, "below_conduction_band_eV": 4.53}, {"charges": "+2/+1", "above_valence_band_eV": 1.63, "below_conduction_band_eV": 4.45}, {"charges": "+1/0", "above_valence_band_eV": 1.83, "below_conduction_band_eV": 4.25}, {"charges": "0/-1", "above_valence_band_eV": 2.29, "below_conduction_band_eV": 3.79}], "capture_of_a_carrier": {"charge_before": 0, "captures": "electron", "zero_phonon_line_eV": 3.79, "relaxation_energy_eV": 1.27, "mean_phonon_energy_meV": 51, "huang_rhys_factor": 24.6, "classical_barrier_to_nonradiative_capture_eV": 1.26, "emission_peak_if_radiative_eV": 2.53, "emission_width_at_300_K_eV": 0.69}}, "structure": {"cell": {"a": 5.247, "b": 5.031, "c": 5.06}, "sites": [["Hf", "4a", 0.0325, 0.233, 0], ["O", "4a", 0.133, 0.43, 0.3602], ["O", "4a", 0.2321, 0.9611, 0.7499]], "relaxed_in": "r²SCAN", "starting_structure": "a calculated one from the Materials Project"}, "ground_state": {"method": "r²SCAN", "program": "our DFT code", "energy_above_hull_meV_per_atom": 20, "magnetic_order": "none"}, "notes_on_the_results": {"notes": ["Charges from +3 to −1 were calculated, in a supercell of 96 atoms whose images lie 10.5 Å apart. There, at one mean-value k-point, away from Γ, VASP relaxed 68 defect structures with PBEsol, and then, with r²SCAN, the best at each charge that the defect held. A relaxation stops, often at its first step in the second functional, once it is predicted to gain under 4 meV more in the first or 8 meV in the second, and that gain is counted. One that runs out of steps may have up to 50 meV left. The size correction (after Kumagai and Oba) uses a static permittivity of 19 to 24 by axis. Each of two sites of O had its own search through the charges. The numbers here are for the site O1, on which the defect costs least in r²SCAN, to within 0.05 eV, at a charge of 0.", "With r²SCAN, VASP also relaxed the states that are stable or nearly so in a larger supercell, of 192 atoms whose images lie 14.3 Å apart, and corrected them likewise. That changed their energies by +0.02 eV at +3, −0.04 eV at +2, 0.00 eV at +1, 0.00 eV at 0 and 0.00 eV at −1. HSE06 wasn't run in that cell, and its energies at those charges are given the same changes.", "As the Fermi level rises through the gap, the defect's charge goes from +3 to +2, then +1, then 0, then −1. (+3/+2) lies 1.55 eV above the valence-band top and 4.53 eV below the conduction-band bottom. (+2/+1) lies 1.63 eV above the valence-band top and 4.45 eV below the conduction-band bottom. (+1/0) lies 1.83 eV above the valence-band top and 4.25 eV below the conduction-band bottom. (0/−1) lies 2.29 eV above the valence-band top and 3.79 eV below the conduction-band bottom.", "Counting from the valence-band top, the study from r²SCAN's energies, in the same gap, has (+3/+2) at 1.28 eV; (+2/0) at 1.57 eV; (0/−1) at 2.30 eV.", "At a charge of −1, it has 3 Hf at 2.00 to 2.05 Å, where O had 3 Hf at 2.03 to 2.14 Å. At a charge of 0, with one unpaired electron and 72% of the atoms' spin on one N, it has 3 Hf at 2.10 to 2.18 Å, where O had 3 Hf at 2.03 to 2.14 Å. At a charge of +1, it has 1 O at 1.53 Å and 3 Hf at 2.14 to 2.25 Å, where O had 3 Hf at 2.03 to 2.14 Å, and lies 0.3 Å off the site, and one O atom has moved 0.9 Å towards the defect's site. At a charge of +2, with one unpaired electron and 70% of the atoms' spin on one N, it has 1 O at 1.39 Å and 2 Hf at 2.09 to 2.19 Å, where O had 3 Hf at 2.03 to 2.14 Å (of which 1 Hf is now 3.28 Å away), and lies 1.0 Å off the site. At a charge of +3, it has 2 O at 1.44 Å and 2 Hf at 2.16 to 2.19 Å, where O had 3 Hf at 2.03 to 2.14 Å (of which 1 Hf is now 3.77 Å away), and lies 1.4 Å off the site.", "The defect's own relaxation in HSE06 gained 0.02 eV at +3, 0.01 eV at +2, 0.01 eV at +1, 0.01 eV at 0 and 0.00 eV at −1.", "At a charge of 0 the defect can capture an electron from the conduction-band bottom, which frees 3.79 eV. The atoms then move, by 3.1 amu^½ Å in mass-weighted distance, and give 1.27 eV to phonons, so the emission peaks at 2.53 eV. Of that relaxation, 0.35 eV is the correction for the cell's size, mostly for the ions' polarisation beyond it. The motion and its forces are only those within the cell. By the forces that set off that motion, the phonons' mean energy is 51 meV, and so the Huang–Rhys factor is 25. That makes the band 0.60 eV wide at half its height in the cold, and 0.69 eV at 300 K. The two states' parabolas cross 1.3 eV up, which is the classical barrier to capture without light. Any error in HSE06's gap passes into these energies. Stiff modes rule the phonons' mean energy, so the Huang–Rhys factor is a lower bound. In our one test, HSE06 put the emission of C in GaN 0.6 eV too low.", "The levels on the other site are only for information, and are from r²SCAN's energies in the first supercell, counted from HSE06's valence-band top. On O2 it costs 0.38 eV less in mid-gap, and has (+3/0) at 1.53 eV; (0/−1) at 1.60 eV.", "No charge more positive than +3 was calculated, though it may reach one, so a level may be missing. Only the nearest neighbours are listed, so longer bonds may be left out. An element's sites are numbered in the order in which the structure lists them.", "The charges +2 and +1 are stable by 0.10 eV at most, which is within this method's error, so they may not all be stable. HSE06 often makes so wide a gap too narrow, by a few tenths of an eV or, in the widest, by over 2 eV, so levels may lie further from one edge or both than is given, and one just inside the true gap may be missed.", "The remaining notes are on the crystal's structure and ground state.", "The crystal lies 20 meV per atom above another structure of this formula, a measured one (COD 1528988) in space group P2_1/c."]}, "run_times": {"this_property": ["Our DFT code, r²SCAN single point (12 atoms, 96 k-points): 13 s on 4 vCPUs (AMD EPYC).", "Our DFT code, HSE06 single point with band energies (12 atoms, 36 k-points, bands at 10 k-points): 60 s on 16 vCPUs (AMD EPYC).", "Our DFT code, r²SCAN single point with band energies (12 atoms, 128 k-points, bands at 4 k-points): 17 s on 4 vCPUs (AMD EPYC).", "Our DFT code, r²SCAN DFPT Γ-point phonons, permittivity and Born charges with their ground state (12 atoms, 96 k-points, further k-points of its own for the field's response): 32 s on 16 vCPUs (AMD EPYC).", "pydefect, finite-size charge corrections, 79 runs: 2 to 3 s each on 4 vCPUs, summing to 2.7 min.", "Its runs, timed or not, include those on the perfect crystal, and the semilocal search for the defect's structures."]}}